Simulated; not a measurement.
{"formula": "Ca8Rh3Ag2", "space_group": "Cmmm", "property": "relaxed structure and formation energy", "method": {"name": "r²SCAN", "program": "dft", "known_error": "On alloys and other crystals with few anions or none in our tests, it missed measured formation enthalpies by 0.05 eV per atom and volumes by 1.5% on average. Its competing phases and elements may have used any of our builds. Put on one zero, their energies agreed within 0.13 meV per atom in nine of ten, but about one magnetic run in fifty ended in another state."}, "notes": ["A learned potential took the relaxation's first steps, and DFT finished it. No distortion of lower symmetry was looked for, except any that an order of spins or orbitals brings, so the crystal may be unstable against one.", "The hull is built from a list of measured and predicted phases of these elements, in the same method. Most of those were relaxed by a learned potential and then loosely by DFT, which in a few left the potential's cell as it was.", "In our tests the cohesive energies of 22 transition metals missed by 0.4 eV per atom on average, and a compound carries its elements' errors in proportion.", "The states at the Fermi level are averaged over about 0.1 eV.", "A label such as Ca1 counts that element's sites, in the structure's order.", "The formation energy is relative to fcc Ca, fcc Rh and fcc Ag.", "Our list of phases has no other structure of this formula, so none was compared."], "values": {"formation_energy_eV_per_atom": -0.263, "energy_above_hull_meV_per_atom": 80, "cohesive_energy_eV_per_atom": 3.24, "band_gap_eV": 0.0, "states_at_fermi_level_per_eV_per_atom": 0.35, "unenhanced_sommerfeld_coefficient_mJ_per_K2_per_mol_of_atoms": 0.83, "density_g_per_cm3": 3.97, "volume_Å3_per_atom": 27.18, "magnetic_order": "none", "dimensions_of_bonding": 3, "is_polar": false, "nearest_neighbours_Å": {"Ca–Rh": 2.95, "Ca–Ag": 3.1}, "neighbours": {"Ca1": "2 Rh at 3.00 Å, 2 Ag at 3.18 Å and 6 Ca (1 at 3.31, 4 at 3.53 and 1 at 3.88 Å)", "Ca2": "4 Rh (2 at 2.95 and 2 at 2.98 Å), 2 Ag at 3.13 Å and 6 Ca (1 at 3.28, 4 at 3.49 and 1 at 3.88 Å)", "Ca3": "3 Rh (1 at 2.95 and 2 at 2.98 Å), 2 Ag at 3.10 and 3.19 Å and 5 Ca (1 at 3.28, 2 at 3.49 and 2 at 3.53 Å)", "Rh1": "8 Ca (4 at 2.95 and 4 at 2.98 Å), 4 Rh at 3.49 Å and 2 Ag at 3.54 Å", "Rh2": "8 Ca (2 at 2.95, 4 at 2.98 and 2 at 3.00 Å) [cube]", "Ag": "8 Ca at 3.10 to 3.19 Å and 1 Rh at 3.54 Å"}, "lowest_mixture_of_other_formulas": [{"formula": "Ca5Rh2Ag", "space_group": "I4/mcm", "share_of_atoms": 0.923, "formation_energy_eV_per_atom": -0.346, "structure_is_by_analogy": true}, {"formula": "CaAg", "space_group": "Cmcm", "share_of_atoms": 0.077, "formation_energy_eV_per_atom": -0.306, "structure_is_from": "the Materials Project"}], "energy_above_that_mixture_meV_per_atom": 80}, "structure": {"cell": {"a": 9.896, "b": 14.342, "c": 4.979}, "sites": [["Ca", "4i", 0, 0.1153, 0], ["Ca", "4i", 0, 0.3856, 0], ["Ca", "8q", 0.2474, 0.3858, 0.5], ["Rh", "2c", 0.5, 0, 0.5], ["Rh", "4g", 0.2528, 0, 0], ["Ag", "4j", 0, 0.2529, 0.5]], "relaxed_in": "r²SCAN", "before_relaxation": {"source": "a calculated one from the Alexandria database", "space_group": "Cmmm", "cell": {"a": 9.97, "b": 14.448, "c": 4.995}, "sites": [["Ca", "4i", 0, 0.1153, 0], ["Ca", "4i", 0, 0.3853, 0], ["Ca", "8q", 0.2473, 0.3854, 0.5], ["Rh", "2c", 0.5, 0, 0.5], ["Rh", "4g", 0.2516, 0, 0], ["Ag", "4j", 0, 0.2518, 0.5]]}}, "notes_on_the_results": {"notes": ["No lower state came from starting with parallel spins."]}, "run_times": {"relaxation_and_ground_state": ["The learned potential PET-MAD, first guess at the structure, which DFT may not use (13 atoms): 12 s on 4 vCPUs (AMD EPYC).", "r²SCAN single point, 4 runs (13 atoms): from 13 s (96 k-points, light settings) to 34 s (96 k-points, spin-polarised, light settings) on 4 vCPUs, summing to 93 s.", "r²SCAN single point (13 atoms, 250 k-points): 9 s on 16 vCPUs (AMD EPYC).", "r²SCAN relaxation (13 atoms, 120 k-points, 4 steps): 15 s on 16 vCPUs (Intel Xeon).", "r²SCAN single point with band energies (13 atoms, 120 k-points, bands at 124 k-points): 14 s on 16 vCPUs (AMD EPYC).", "Together these used 17 vCPU-minutes."]}}